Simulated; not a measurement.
{"formula": "TiMn2Pd8", "space_group": "C2/m", "property": "Bader charges", "method": {"name": "r²SCAN, with Bader's analysis of the density", "program": "our DFT code", "known_error": "In our tests on over 100 crystals, our DFT code's and VASP's mean charges of an element differed by 0.01 e in the median, and by about 0.3 e at most, in perchlorates, where our DFT code's match a calculation with all the electrons."}, "notes": ["Sites are numbered by element in the order of the structure's list, and are given only where an element's atoms differ by 0.05 e or more.", "A Bader charge is not an oxidation state: in a salt it's usually smaller, and in an alloy it also counts how the atoms share the space.", "Our own script averages the atoms' charges, and gives any maximum of the density on a bond between two like atoms of a non-metal or metalloid to those atoms.", "Electrons between the atoms, as in an electride, count as an atom's unless the density has a maximum there.", "The remaining notes are on the crystal's structure and ground state.", "r²SCAN can give a metal moments that are too large, or that the real one lacks, and can choose the wrong order."], "values": {"mean_charges_e": {"Ti": 1.6, "Mn": 0.88, "Pd": -0.42}, "charges_of_unlike_sites_e": {"Pd1": -0.43, "Pd2": -0.41, "Pd3": -0.48, "Pd4": -0.36}, "mean_basin_volumes_Å3": {"Ti": 9.6, "Mn": 11.2, "Pd": 16.4}}, "structure": {"cell": {"a": 13.926, "b": 3.974, "c": 6.158, "beta": 106.27}, "sites": [["Ti", "2a", 0, 0, 0], ["Mn", "4i", 0.2757, 0, 0.3547], ["Pd", "4i", 0.0942, 0, 0.451], ["Pd", "4i", 0.1792, 0, 0.9166], ["Pd", "4i", 0.3617, 0, 0.8146], ["Pd", "4i", 0.4563, 0, 0.2712]], "relaxed_in": "r²SCAN", "starting_structure": "a calculated one from the Alexandria database"}, "ground_state": {"method": "r²SCAN", "program": "our DFT code", "energy_above_hull_meV_per_atom": 42, "magnetic_order": "antiferromagnetic"}, "run_times": {"this_property": ["Our DFT code, r²SCAN single point with Bader charges (22 atoms, 320 k-points, spin-polarised): 3.7 min on 16 vCPUs (Intel Xeon)."]}}